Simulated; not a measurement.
{"formula": "Cd3MnBr8", "space_group": "R-3m", "property": "refractive index and optical absorption", "method": {"name": "r²SCAN+U+rVV10 by independent particles, moved to HSE06's gap, without excitons, local fields, phonons or spin–orbit coupling", "program": "dft", "known_error": "We have no test on magnets, and in our tests on 54 other crystals with direct gaps over 1.2 eV, it missed the refractive index measured below the gap by 3% on average."}, "notes": ["In a magnet one shift for all transitions is crude, and those within an ion's own shell, which colour many such crystals, are missing. Local fields would lower the index and the absorption most for light polarised perpendicular to its layers. In our tests on four layered semiconductors, that index less the one within the layers was 0.2 to 0.6 too high, so a large birefringence may be half the real one, and a small one many times too small or of the wrong sign.", "The onsets share the error of HSE06's gap. We have no test on such magnets, and in our tests on 44 magnetic insulators of 3d metals HSE06 missed the measured gap by 0.7 eV on average.", "The remaining notes are on the crystal's structure and ground state.", "In our tests on five chlorides and bromides, the gap in r²SCAN with a U was up to 1.5 eV too narrow.", "r²SCAN+U+rVV10 can choose the wrong magnetic order, or give one to a crystal that really has none."], "values": {"refractive_index_at_long_wavelengths": 1.98, "electronic_permittivity": 3.92, "refractive_index_at_589_nm": 2.03, "refractive_index_at_589_nm_by_polarisation": {"across c": 2.05, "along c": 2.0}, "birefringence_at_long_wavelengths": 0.037, "birefringence_at_589_nm": 0.041, "abbe_number": 27, "onset_of_direct_absorption_at_1_per_μm_eV": 4.37, "onset_above_band_gap_eV": 0.67, "onset_of_direct_absorption_at_10_per_μm_eV": 5.03, "direct_absorption_at_589_nm_per_μm": 0, "efficiency_of_an_ideal_solar_cell_0.5_μm_thick_by_direct_absorption_percent": 0.0}, "structure": {"cell": {"a": 7.906, "c": 18.856}, "sites": [["Cd", "9d", 0.5, 0, 0.5], ["Mn", "3b", 0, 0, 0.5], ["Br", "6c", 0, 0, 0.2498], ["Br", "18h", 0.1627, 0.8373, 0.5821]], "relaxed_in": "r²SCAN+U+rVV10 (U = 1.7 eV on Mn)", "starting_structure": "a calculated one from the Alexandria database"}, "ground_state": {"method": "r²SCAN+U+rVV10", "program": "dft", "energy_above_hull_meV_per_atom": 3, "magnetic_order": "antiferromagnetic"}, "notes_on_the_results": {"notes": ["Every transition is moved up by 0.64 eV, which makes the least direct gap 3.69 eV, as in HSE06. That is also its band gap.", "The transition across r²SCAN+U+rVV10's least direct gap is forbidden or nearly so: its Kane energy 2|p|²/m is under 0.01 eV. The first transition at that point whose mean Kane energy is 1 eV or more lies 0.62 eV higher.", "Direct absorption that is under 1 per μm, but can still matter in a thick piece, begins at the least direct gap of 3.69 eV.", "Some polarisation reaches 1 per μm at 4.31 eV, and at 4.54 eV all of them do, a spread of 0.23 eV. By axis, it is first reached at 4.54 eV across c and 4.31 eV along c.", "Up to 11 eV, the mean ε₂, smoothed by 0.1 eV, has peaks of 5.7 at 6.3 eV, 6.5 at 7.7 eV and 4.9 at 10.0 eV.", "The remaining notes are on the crystal's structure and ground state.", "The crystal's relaxation began in space group C2/m with 12 atoms in the primitive cell, and ended within 0.03 Å of the higher symmetry of space group R-3m.", "The spins lie 7.8 Å or more apart and hardly couple, so they would be paramagnetic at all but the lowest temperatures."]}, "run_times": {"this_property": ["HSE06 single point with band energies (24 atoms, 8 k-points, bands at 4 k-points, spin-polarised): 81 s on 32 vCPUs (Intel Xeon).", "r²SCAN+U+rVV10 single point with independent-particle optics (24 atoms, 64 k-points, 262 bands, k·p interpolation between the k-points, spin-polarised): 3.2 min on 16 vCPUs (Intel Xeon).", "r²SCAN+U+rVV10 single point with independent-particle optics (24 atoms, 64 k-points, 1 k-point for the optics, 61 empty bands, spin-polarised): 85 s on 16 vCPUs (Intel Xeon).", "Together these used 2.0 vCPU-hours."]}}